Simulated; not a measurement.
{"material": "amorphous In₄₁Zn₄₀Hf₁₉ oxide", "nominal_atomic_percent": {"Hf": 7.93, "In": 17.12, "O": 58.25, "Zn": 16.7}, "how_its_cells_were_made": "The learned potential PET-MAD-S 1.6 cooled 6 melts of about 101 atoms (starting temperature 3000 to 4400 K) at 67 to 240 K/ps, with its pressure corrected to DFT's, to 45% of their starting temperature, and then to 300 K in a few ps. VASP, in r²SCAN+rVV10 without spin, then relaxed each glass's atoms and volume at 0 K. Springs kept the hot anions from pairing. So fast a quench leaves more disorder than a real glass has, and the composition may really crystallise or unmix.", "cell": "Number 3 of 6. One cell's values scatter about the glass's.", "atoms_in_the_cell": {"Hf": 8, "In": 18, "O": 60, "Zn": 17}, "structure": {"method": "A learned potential's quench, last relaxed in r²SCAN+rVV10 by our DFT code.", "cubic_cell_side_angstrom": 10.893, "positions_angstrom": {"Hf": [[5.37, 4.42, 1.63], [7.19, 9.28, 9.72], [7.14, 6.46, 6.95], [8.11, 7.44, 1.7], [5.51, 3.83, 5.47], [7.67, 9.19, 4.56], [8.22, 4.73, 3.71], [6.76, 0.71, 6.6]], "In": [[5.25, 7.09, 4.26], [2.56, 4.89, 10.26], [10.8, 5.11, 6.86], [10.66, 7.5, 4.31], [7.12, 3.45, 8.86], [2.26, 9.89, 5.58], [1.7, 0.48, 10.31], [1.55, 8.09, 8.17], [10.69, 8.79, 10.87], [4.9, 1.23, 0.27], [2.66, 4.59, 3.26], [1.82, 9.99, 2.32], [9.48, 9.02, 7.39], [0.55, 1.11, 7.07], [0.01, 3.22, 9.5], [3.85, 2.2, 8.12], [9.27, 6.21, 9.4], [6.97, 1.71, 3.1]], "O": [[6.23, 10.15, 7.93], [8.84, 10.19, 9.05], [0.89, 6.87, 6.42], [6.48, 2.71, 1.15], [2.53, 1.09, 6.51], [8.81, 5.39, 7.48], [9.75, 4.31, 5.05], [10.78, 3.12, 7.37], [0.6, 9.49, 4.21], [9.09, 8.61, 3.12], [0.28, 5.22, 9.17], [10.51, 1.54, 5.22], [5.49, 2.41, 9.48], [1.65, 6.39, 3.91], [9.59, 6.11, 3.02], [4.34, 5.86, 5.8], [8.53, 10.44, 6.03], [0.55, 9.85, 6.99], [1.68, 2.91, 10.66], [3.68, 8.73, 1.41], [3.52, 0.71, 9.44], [3.07, 4.14, 8.29], [5.51, 6.98, 8.23], [1.68, 9.3, 9.95], [7.28, 5.53, 1.97], [6.19, 4.59, 7.32], [4.36, 5.9, 2.79], [5.91, 10.34, 10.73], [2.82, 0.6, 1.18], [8.6, 9.22, 0.53], [1.9, 5.41, 1.33], [6.95, 5.62, 5.02], [8.39, 0.15, 3.4], [6.65, 7.73, 0.19], [6.35, 8.09, 5.81], [2.83, 6.83, 9.32], [3.62, 3.53, 4.84], [5.23, 2.07, 6.56], [7.36, 2.4, 5.2], [7.92, 7.75, 8.41], [0.12, 1.09, 9.1], [8.84, 3.09, 2.63], [10.49, 7.92, 8.92], [6.52, 8.3, 2.97], [0.13, 10.7, 1.07], [8.98, 7.82, 5.67], [8.07, 1.9, 7.74], [3.63, 8.51, 4.19], [1.39, 2.87, 3.3], [7.58, 5.07, 10.11], [3.81, 3.28, 1.87], [2.8, 0.18, 3.93], [8.98, 2.77, 10.21], [9.67, 6.81, 0.47], [6.16, 3.75, 3.53], [3.18, 8.55, 6.89], [6.13, 10.61, 4.94], [5.51, 0.38, 2.3], [0.99, 8.09, 1.69], [4.64, 5.16, 10.81]], "Zn": [[9.3, 10.44, 1.88], [10.03, 10.75, 4.58], [5.95, 6.28, 10.03], [2.8, 7.27, 2.43], [4.6, 10.37, 3.77], [4.15, 5.64, 7.81], [3.11, 8.12, 10.66], [5.55, 9.32, 1.46], [9.01, 1.08, 9.34], [0.21, 6.18, 1.65], [2.62, 1.94, 4.71], [2.12, 2.35, 1.58], [10.46, 2.88, 3.75], [5.06, 8.74, 7.29], [2.69, 6.87, 5.54], [8.15, 3.69, 0.79], [9.08, 2.73, 6.17]]}}, "density": {"method": "The volume that VASP's r²SCAN+rVV10 gave after the learned potential's quench.", "known_error": "It was 4% from the measured density (root mean square) in 45 oxide glasses and dense films.", "g_per_cm3": 7.15}, "thermal_conductivity": {"method": "Calculated by the harmonic theory of Allen and Feldman, in r²SCAN+rVV10 without spin, by our plane-wave PAW DFT code. That relaxed the cell's atoms again at its volume, to 0.003 eV/Å, and found its force constants by perturbation theory, at 500 eV and Γ. They were interpolated to 4×4×4 wavevectors, with the long-ranged forces of the Born charges. A mode's diffusivity sums its couplings to the others by the heat flux, and we gave that sum's delta function a Gaussian's standard deviation of 0.92 meV, which is four spacings of the lower half of the modes. The modes have Bose–Einstein statistics, and the structure is frozen at every temperature. Anharmonicity, the long free paths of sound waves, any electrons' heat and a film's interfaces are left out.", "known_error": "It usually reads low, and it failed its check on films. For about 55 bulk oxide glasses at room temperature, it gave a median 0.8 of the measured value, and 0.65 to 1.1 for eight in ten. About a quarter of those were measured as diffusivities, which we multiplied by our own heat capacities. For 19 oxide and nitride films the median was 0.8 too, but that range was 0.5 to 1.6, and it predicted the changes between one laboratory's films no better than assuming none. In–Zn and In–Ga–Zn oxides read 0.45 to 0.75, and no oxide of Hf or Zr could be checked. Other temperatures are nearly unchecked, and the cold values can be much lower still, as Si₃N₄'s was at 100 K.", "at_300_k_w_per_m_k": 0.812, "along_x_y_and_z_at_300_k_w_per_m_k": [0.768, 0.791, 0.876], "by_temperature_w_per_m_k": {"100 K": 0.447, "150 K": 0.593, "200 K": 0.695, "250 K": 0.764, "300 K": 0.812, "400 K": 0.868, "500 K": 0.899, "600 K": 0.917}}, "dielectric_response": {"method": "Perturbation theory in r²SCAN+rVV10 by our DFT code, on a shifted 2×2×2 mesh, with the ions' part from the harmonic modes at Γ. One soft mode can dominate that part in a cell.", "known_error": "These weren't themselves checked against measurements. In 356 oxide cells both constants were a median 2% above those of a method in VASP, whose static constant erred by about 25% against measured oxides. That one was 1.6 to 1.8 times too high for five of nine films with much La or Zr, and only 0.4 to 0.6 of the four highest measured constants, those of Nb₂O₅, SrTa₂O₆, LaLuO₃ and a bismuth borate.", "electronic_dielectric_constant": 4.39, "static_dielectric_constant": 17.6, "mean_born_charges_e": {"Hf": 4.88, "In": 3.28, "O": -2.24, "Zn": 2.12}}, "notes_on_the_results": {"remarks": ["2 of the 6 melts showed Bragg peaks at first, and ended amorphous only when cooled again, faster."]}, "run_times": ["r²SCAN+rVV10 relaxation, perturbation theory with a field and Allen–Feldman sums in our DFT code (103 atoms): 824 s on 16 vCPUs (AMD EPYC)."]}